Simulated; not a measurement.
{"formula": "Tb6FeSb2", "space_group": "P-62m", "property": "Raman spectrum", "method": {"name": "harmonic modes at Γ, from force constants by displacements in r²SCAN+rVV10", "program": "Our DFT code, with our own scripts for the modes and their symmetries", "known_error": "In our tests on 8 metals, half of 23 measured Raman lines were met within 2.1%, but three were 13 to 15% off."}, "notes": ["Only a few kinds of bond are examined in naming a mode's motion, so it may also stretch others.", "The lines' areas aren't calculated.", "Scattering by magnons is left out.", "The k-points can move a metal's low modes far: in our tests a denser mesh raised one by half in one metal, and made a large imaginary one real in another.", "Our tests of these vibrations against measurement had no crystal with a partly filled 4f shell in the core.", "The values leave out spin–orbit coupling.", "The remaining notes are on the crystal's structure and ground state.", "Tb is calculated as trivalent, with its 4f electrons held in the core, so their moment and levels are left out. Its PAW file is pslibrary's, regenerated with an added f projector that was set by agreement with VASP.", "r²SCAN puts the magnetic metals Cr, Fe and Co too low in energy beside many of their compounds, so one that has been made can seem unstable, most of all where that element is among its competing phases.", "The ground state's values with spin–orbit coupling are our DFT code's without it, plus the changes that VASP finds in r²SCAN, since our DFT code can't add it with our PAW files that hold 4f electrons in the core.", "r²SCAN+rVV10 can give a metal moments that are too large, or that the real one lacks, and can choose the wrong order."], "caution": "Some of these results are doubtful; see the notes after them.", "values": {"lines_allowed_by_symmetry": 10, "strongest_line_cm-1": null, "strongest_line_percent_of_area": null, "strongest_line_efficiency_1e-9_per_cm_per_sr": null, "total_efficiency_1e-9_per_cm_per_sr": null, "lines": [{"frequency_cm-1": 69, "symmetry": "E′", "kinetic_energy_and_motion": "Tb 66%, Fe 17%, Sb 17%"}, {"frequency_cm-1": 82, "symmetry": "A1′", "kinetic_energy_and_motion": "Tb 100%"}, {"frequency_cm-1": 86, "symmetry": "E′", "kinetic_energy_and_motion": "Tb 84%"}, {"frequency_cm-1": 88, "symmetry": "E″", "kinetic_energy_and_motion": "Tb 100%"}, {"frequency_cm-1": 96, "symmetry": "E″", "kinetic_energy_and_motion": "Tb 100%"}, {"frequency_cm-1": 107, "symmetry": "E′", "kinetic_energy_and_motion": "Tb 74%, Sb 25%"}, {"frequency_cm-1": 128, "symmetry": "A1′", "kinetic_energy_and_motion": "Tb 100%"}, {"frequency_cm-1": 129, "symmetry": "E′", "kinetic_energy_and_motion": "Sb 61%, Tb 24%; stretches Tb–Sb"}, {"frequency_cm-1": 136, "symmetry": "E′", "kinetic_energy_and_motion": "Sb 64%, Tb 36%; stretches Tb–Sb"}, {"frequency_cm-1": 157, "symmetry": "E′", "kinetic_energy_and_motion": "Fe 54%, Tb 39%"}], "optical_modes_by_where_symmetry_allows_them": {"Raman": "2A1′ + 2E″", "infrared": "3A2″", "Raman and infrared": "6E′", "neither Raman nor infrared": "A1″ + 2A2′"}}, "structure": {"cell": {"a": 8.222, "c": 4.146}, "sites": [["Tb", "3f", 0.405, 0, 0], ["Tb", "3g", 0.7622, 0, 0.5], ["Fe", "1a", 0, 0, 0], ["Sb", "2d", "1/3", "2/3", 0.5]], "relaxed_in": "r²SCAN+rVV10", "starting_structure": "a calculated one from the Materials Project"}, "ground_state": {"method": "r²SCAN+rVV10", "program": "our DFT code", "energy_above_hull_meV_per_atom": 28, "magnetic_order_without_4f_moments": "ferrimagnetic", "kind_of_order_is_decided_in_this_method": false}, "notes_on_the_results": {"notes": ["In r²SCAN+rVV10 the crystal has no gap, so any laser would be in resonance.", "Its stability wasn't tested further by a spectrum from frozen waves.", "The remaining notes are on the crystal's structure and ground state.", "The magnetic order is undecided, since the lowest states are too close to rank with confidence.", "Its lanthanide's own metal may have a lower magnetic order or stacking than we have counted, which could raise the energy above the hull slightly."]}, "run_times": {"this_property": ["Our DFT code, r²SCAN+rVV10 finite-difference Γ-point phonons with their ground state (9 atoms, 432 k-points, spin-polarised): 29 min on 16 vCPUs (Intel Xeon)."]}}